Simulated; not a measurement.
{"formula": "GdVO4", "space_group": "I4_1/a", "property": "refractive index and optical absorption", "method": {"name": "r²SCAN by independent particles, moved to HSE06's gap, without excitons, local fields, phonons or spin–orbit coupling", "program": "dft", "known_error": "We have no test on magnets, and in our tests on 54 other crystals with direct gaps over 1.2 eV, it missed the refractive index measured below the gap by 3% on average."}, "notes": ["In a magnet one shift for all transitions is crude, and those within an ion's own shell, which colour many such crystals, are missing. r²SCAN misplaces the f levels of Gd, so the transitions from or to them are unreliable.", "The onsets share the error of HSE06's gap. In our tests on 35 oxides of early transition metals to which it gave over 4 eV, HSE06's gap was always wider than the measured one, mostly an edge of absorption, by 1.0 eV on average.", "The remaining notes are on the crystal's structure and ground state.", "In a wide-gap oxide of Ti, V, Nb, Ta, Mo or W, the gap in r²SCAN is typically 0 to 15% below the measured edge of absorption, by our tests.", "r²SCAN can choose the wrong magnetic order, or give one to a crystal that really has none."], "structure": {"origin_choice": 2, "cell": {"a": 5.071, "c": 11.374}, "sites": [["Gd", "4a", 0, 0.25, 0.125], ["V", "4b", 0, 0.25, 0.625], ["O", "16f", 0.1409, 0.0016, 0.2952]], "relaxed_in": "r²SCAN", "starting_structure": "a guess, made by putting other elements into another crystal's structure, and relaxing or resizing it with learned potentials"}, "values": {"refractive_index_at_long_wavelengths": 2.18, "electronic_permittivity": 4.76, "refractive_index_at_589_nm": 2.25, "refractive_index_at_589_nm_by_polarisation": {"across c": 2.28, "along c": 2.17}, "birefringence_at_long_wavelengths": 0.101, "birefringence_at_589_nm": 0.113, "abbe_number": 25, "onset_of_direct_absorption_at_1_per_μm_eV": 4.61, "onset_above_band_gap_eV": 0.15, "onset_of_direct_absorption_at_10_per_μm_eV": 4.83, "direct_absorption_at_589_nm_per_μm": 0, "efficiency_of_an_ideal_solar_cell_0.5_μm_thick_by_direct_absorption_percent": 0.0}, "ground_state": {"method": "r²SCAN", "program": "dft", "energy_above_hull_meV_per_atom": 22, "magnetic_order": "antiferromagnetic"}, "notes_on_the_results": {"notes": ["Every transition is moved up by 1.22 eV, which makes the least direct gap 4.48 eV, as in HSE06. That is also its band gap, to within 0.02 eV.", "The transition across r²SCAN's least direct gap, at Γ, is forbidden or nearly so: its Kane energy 2|p|²/m is under 0.01 eV. The first transition at that point whose mean Kane energy is 1 eV or more lies 0.51 eV higher.", "Some polarisation reaches 1 per μm at 4.58 eV, and at 4.68 eV all of them do, a spread of 0.10 eV. By axis, it is first reached at 4.58 eV across c and 4.68 eV along c.", "Up to 11 eV, the mean ε₂, smoothed, has peaks of 6.3 at 5.4 eV and 6.7 at 8.5 eV.", "The remaining notes are on the crystal's structure and ground state.", "The crystal lies 22 meV per atom above another structure of this formula, a measured one (COD 1527824) in space group I4_1/amd."]}, "run_times": {"this_property": ["HSE06 single point with band energies (12 atoms, 32 k-points, bands at 1 k-point, spin-polarised): 26 s on 16 vCPUs (AMD EPYC).", "r²SCAN single point with independent-particle optics, 2 runs (12 atoms, 256 k-points, spin-polarised): 60 s (1 k-point for the optics, 53 empty bands) and 8.0 min (68 empty bands) on 4 vCPUs (AMD EPYC).", "Together these used 43 vCPU-minutes."]}}